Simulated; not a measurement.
{"formula": "Tl2UOF5", "space_group": "I4mm", "property": "band gap", "method": {"name": "HSE06, without phonons or spin–orbit coupling", "program": "dft", "known_error": "We have no test on such magnets, and in our tests on four magnetic dioxides of actinides HSE06 missed the measured gap by 0.3 eV on average."}, "notes": ["Whether the gap is direct is judged in the zone of the magnetic cell, which is twice as large as the crystal's primitive cell and folds its bands.", "Spin–orbit coupling, which is left out, may narrow this gap.", "In our tests on 202 insulators with thallium, it took 0.15 eV off the gap in the median, and up to 1.0.", "The remaining notes are on the crystal's structure and ground state.", "A partly filled 5f shell has several states in r²SCAN, and a calculation can end in one that is up to 0.1 eV per atom above the lowest, with another gap and another ranking of the magnetic orders.", "The ground state's moments on uranium are the spins alone, without the orbital moments that spin–orbit coupling brings. The real moments on uranium, and their order, may be quite different, or they may vanish.", "r²SCAN puts the filled 5f levels of uranium too high and the empty ones too low, so the real gap may be much wider than r²SCAN's, as it was by 1.5 to 2 eV in our tests of three dioxides.", "r²SCAN+rVV10 can choose the wrong magnetic order, or give one to a crystal that really has none."], "caution": "The crystal's structure or ground state is in some doubt; see the notes after the results.", "values": {"band_gap_eV": 3.88, "gap_type": "indirect, but nearly direct", "least_direct_gap_eV": 3.89, "band_gap_with_spin_orbit_eV": null, "sizes_of_the_largest_moments_within_atomic_spheres_μB": {"U": 0.77}}, "structure": {"cell": {"a": 6.154, "c": 8.822}, "sites": [["Tl", "4b", 0, 0.5, 0], ["U", "2a", 0, 0, 0.2528], ["O", "2a", 0, 0, 0.4656], ["F", "2a", 0, 0, 0.0128], ["F", "8c", 0.2471, 0.2471, 0.2411]], "relaxed_in": "r²SCAN+rVV10", "starting_structure": "a calculated one from the Alexandria database"}, "ground_state": {"method": "r²SCAN+rVV10", "program": "dft", "energy_above_hull_meV_per_atom": 103, "band_gap_eV": 1.94, "band_gap_with_spin_orbit_eV": 1.58, "magnetic_order": "antiferromagnetic", "kind_of_order_is_decided_in_this_method": false}, "notes_on_the_results": {"notes": ["HSE06 with spin–orbit coupling isn't set up here for magnets. The change that the coupling makes in r²SCAN+rVV10 would leave a gap of 3.51 eV, but what it does to this partly filled shell there needn't hold in HSE06.", "The remaining notes are on the crystal's structure and ground state.", "The crystal's strongest bonds, judged by their lengths, formed layers before its relaxation, and now form a three-dimensional network.", "The magnetic order is undecided, since the lowest states are too close to rank with confidence.", "The gap depends on the order: in r²SCAN+rVV10 and on the same k-points, another state, with a net moment of 1.0 μB per formula unit, has a gap that is 0.07 eV narrower."]}, "run_times": {"this_property": ["HSE06 single point, 2 runs (18 atoms, 32 k-points, spin-polarised): 1.9 to 2.2 min each on 16 vCPUs (Intel Xeon).", "PBEsol+U single point, 2 runs (18 atoms, 8 k-points, spin-polarised): 15 to 17 s each on 4 vCPUs (Intel Xeon).", "PBEsol+U search for the lowest filling of the orbitals (18 atoms, 8 k-points, spin-polarised, light settings): 14 s on 4 vCPUs (Intel Xeon).", "Together these used 69 vCPU-minutes."]}}